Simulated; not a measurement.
{"material": "amorphous Al₅₂Hf₃₂Si₁₆ oxynitride with 10% N", "family": "amorphous high-κ oxides", "design": {"base": "Al", "second": "Hf", "second_percent": 32, "third": "Si", "third_percent": 16, "fourth": null, "fourth_percent": 0, "nitrogen": 10}, "nominal_atomic_percent": {"Al": 19.57, "Hf": 12.04, "N": 6.24, "O": 56.13, "Si": 6.02}, "method": "The learned potential PET-MAD-S 1.6 cooled 6 melts of about 100 atoms (starting temperature 4000 to 4400 K) at 87 to 98 K/ps, with its pressure corrected to DFT's, to 45% of their starting temperature, and then to 300 K in a few ps. r²SCAN+rVV10 then relaxed each glass's atoms and volume at 0 K. Springs kept the hot anions from pairing. So fast a quench leaves more disorder than a real glass has, and the composition may really crystallise or unmix. VASP then calculated the cells in r²SCAN+rVV10 at one k-point, without spin. A cell counts as relaxed if no force is over 0.15 eV/Å. A learned potential proposes how the ions follow a strain or a field, and directions in which it slides are pinned. That can leave one cell's modulus a fifth too high. The moduli are Voigt's averages, an upper bound. Neighbours are counted within 1.32 times the cation's usual distance to its three nearest anions, and their means are over the cations. The mean bond length averages each kind of bond's median. The formation energy is from the elements' crystals and molecules, whose runs had their own cutoff and k-meshes, with no correction. The electrons' responses are plain r²SCAN's. The spectrum is of independent electrons on a finer mesh, with the empty bands raised by HSE06's shift. Tauc's line is fitted where α is 30,000 to 200,000 per cm, and no gap is given where it ends well below the cells' lowest transitions. The index is at 633 nm, from ε∞ in a finite field, with that spectrum's dispersion.", "check_against_measurements": {"summary": "Against measurements on dense films and bulk glasses of oxides and oxynitrides, this method's mean error, and its root-mean-square error in a change, were: density 1% low and 5% (45 cases); Young's modulus 18% low and 21% (29 cases); index 1% high and 3% (34 cases); dielectric constant κ 3% low and 37% (76 cases); Tauc gap 13% low and 23% (31 cases, and 1 with no value). Over amorphous materials of all sorts, they were 1% high and 2% for 50 bond lengths, and 1% high and 13% for 53 coordination numbers. No formation energy or thermal conductivity was compared.", "properties": {"density": {"bar": "met", "least_change_taken_as_resolved": "12%"}, "Young's modulus": {"bar": "missed, with an error in a change of 21% (23% among films), against a bar of 11% and 64% for predicting no change", "least_change_taken_as_resolved": "26%"}, "refractive index": {"bar": "missed, with an error in a change of 4.1% among films, against a bar of 3.5% and 19% for predicting no change", "least_change_taken_as_resolved": "7%"}, "dielectric constant κ": {"bar": "missed, with an error in a change of 37% (45% among films), against a bar of 15% and 90% for predicting no change", "least_change_taken_as_resolved": "57%"}, "Tauc gap": {"bar": "missed, with an error in a change of 23%, against a bar of 9% and 39% for predicting no change", "least_change_taken_as_resolved": "26%"}, "mean bond length": {"bar": "missed, with an error in a change of 2.7% among films, against a bar of 2% and 22% for predicting no change", "least_change_taken_as_resolved": "4%"}, "mean coordination number": {"bar": "missed, with an error in a change of 13% (15% among films), against a bar of 10% and 69% for predicting no change", "least_change_taken_as_resolved": "17%"}}}, "density_g_per_cm3": {"mean": 5.467, "standard_error": 0.111, "cells": 6}, "youngs_modulus_gpa": {"mean": 137.536, "standard_error": 3.511, "cells": 6}, "refractive_index": {"mean": 1.859, "standard_error": 0.022, "cells": 4}, "static_dielectric_constant": {"mean": 11.651, "standard_error": 0.792, "cells": 4}, "tauc_gap_ev": {"mean": 5.018, "standard_error": 0.058, "cells": 4}, "mean_coordination": {"mean": 4.973, "standard_error": 0.045, "cells": 6}, "mean_bond_length_angstrom": {"mean": 1.916, "standard_error": 0.005, "cells": 6}, "formation_energy_ev_per_atom": {"mean": -3.11, "standard_error": 0.013, "cells": 6}, "reuss_lower_bound_on_youngs_modulus_gpa": 107.423, "neighbours": {"Al": {"N": {"number": 0.598, "median_distance_angstrom": 1.887}, "O": {"number": 3.949, "median_distance_angstrom": 1.814}}, "Hf": {"N": {"number": 0.653, "median_distance_angstrom": 2.118}, "O": {"number": 5.5, "median_distance_angstrom": 2.115}}, "N": {"Al": {"number": 1.892, "median_distance_angstrom": 1.887}, "Hf": {"number": 1.27, "median_distance_angstrom": 2.118}, "Si": {"number": 0.514, "median_distance_angstrom": 1.688}}, "O": {"Al": {"number": 1.375, "median_distance_angstrom": 1.814}, "Hf": {"number": 1.179, "median_distance_angstrom": 2.115}, "Si": {"number": 0.372, "median_distance_angstrom": 1.636}}, "Si": {"N": {"number": 0.528, "median_distance_angstrom": 1.688}, "O": {"number": 3.472, "median_distance_angstrom": 1.636}}}, "spectrum": {"note": "Near and below the gap it includes the defect states that so fast a quench leaves.", "photon_energy_ev": [4.0, 4.5, 5.0, 5.5, 6.0, 6.5, 7.0, 7.5, 8.0], "epsilon_2": [0.0, 0.004, 0.015, 0.115, 0.508, 1.001, 1.659, 2.299, 2.811]}, "notes_on_the_results": {"remarks": ["HSE06's highest filled and lowest empty levels at Γ, which may be a defect's, lie 5.04, 4.85, 4.42, 5.05 eV apart in the cells. It puts the six levels on each side of the gap 1.03 eV further apart, on average, than r²SCAN does.", "Tauc's line is fitted to the cells' mean r²SCAN spectrum of independent electrons, raised by that much, where α is 30,000 to 200,000 cm⁻¹. α first reaches 10,000 cm⁻¹ at 5.30 eV and 100,000 cm⁻¹ at 6.30 eV.", "The cells' own indices are 1.798, 1.855, 1.892, 1.889, and those cells' mean density is 5.414 g/cm³."]}, "run_times": ["melt and quench on the learned potential PET-MAD-S 1.6 (with VASP's single points, to correct its pressure), 6 runs (96 to 101 atoms): 3,184 to 3,463 s each on 4 vCPUs (Intel Xeon).", "r²SCAN+rVV10 relaxation in VASP, 6 runs (96 to 101 atoms): 200 to 628 s each on 16 vCPUs (AMD EPYC, Intel Xeon).", "r²SCAN response to a field in VASP, 4 runs (98 to 101 atoms): 1,032 to 1,999 s each on 16 vCPUs (AMD EPYC, Intel Xeon).", "r²SCAN+rVV10 force constants in VASP, 4 runs (98 to 101 atoms): 421 to 683 s each on 16 vCPUs (AMD EPYC, Intel Xeon).", "r²SCAN+rVV10 elastic constants in VASP, 6 runs (96 to 101 atoms): 675 to 1,085 s each on 16 vCPUs (AMD EPYC, Intel Xeon).", "HSE06 levels in VASP, 4 runs (98 to 101 atoms): 110 to 187 s each on 16 vCPUs (AMD EPYC, Intel Xeon).", "r²SCAN optical spectrum in VASP, 4 runs (98 to 101 atoms): 332 to 630 s each on 16 vCPUs (AMD EPYC, Intel Xeon)."]}